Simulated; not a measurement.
{"formula": "KAu4Sn6", "space_group": "Fddd", "property": "plasma frequency and Fermi velocity", "method": {"name": "r²SCAN", "program": "The DFT code and BoltzTraP2 26.3.1", "known_error": "In our tests on 28 metals, its plasma frequencies missed the measured ones by 13% in the median and were mostly too high, most of all in the magnets Fe and FeSn, at 1.7 and 2.6 times the measured."}, "notes": ["BoltzTraP2 interpolated the bands from 10051 irreducible k-points. The sums over the Fermi surface are at 300 K, without spin–orbit coupling. The plasma frequency is Drude's, unscreened. All electrons are taken to have one mean free path λ, which isn't calculated. Correlations that make electrons heavier are left out."], "values": {"plasma_frequency_eV": 3.59, "rms_fermi_velocity_1e5_m_per_s": 6.44, "resistivity_times_mean_free_path_1e-16_ohm_m2": 26.8, "lowest_plasma_frequency_eV": 2.29, "highest_plasma_frequency_eV": 4.11, "resistivity_times_mean_free_path_along_best_axis_1e-16_ohm_m2": 20.0, "resistivity_times_mean_free_path_along_worst_axis_1e-16_ohm_m2": 58.6}, "structure": {"origin_choice": 2, "cell": {"a": 8.818, "b": 10.097, "c": 24.395}, "sites": [["K", "8a", 0.125, 0.125, 0.125], ["Au", "16g", 0.125, 0.125, 0.3182], ["Au", "16g", 0.125, 0.125, 0.4383], ["Sn", "16f", 0.125, 0.4784, 0.125], ["Sn", "32h", 0.1224, 0.3732, 0.2589]], "relaxed_in": "r²SCAN", "starting_structure": "a measured one from the Crystallography Open Database"}, "ground_state": {"method": "r²SCAN", "program": "dft", "energy_above_hull_meV_per_atom": 0, "magnetic_order": "none"}, "notes_on_the_results": {"notes": ["The plasma frequency is 4.11 eV along b, 4.06 along a and 2.29 along c, with a root mean square of 3.59. On their own k-mesh, these sums have 0.29 states per eV and atom at the Fermi level.", "The resistivity times λ is 20.0 × 10⁻¹⁶ Ω m² along b, 22.3 along a and 58.6 along c, with a harmonic mean of 26.8."]}, "run_times": {"this_property": ["r²SCAN single point with band energies, 31 runs (22 atoms, 96 k-points): from 20 s (bands at 32 k-points) to 3.9 min (bands at 718 k-points) on 16 vCPUs, summing to 59 min.", "BoltzTraP2, band interpolation and Boltzmann transport, 5 runs (22 atoms): from 4 s (7 bands, 32 irreducible k-points) to 15 s (8 bands, 1,268 irreducible k-points) on 4 vCPUs (AMD EPYC), summing to 40 s.", "BoltzTraP2, band interpolation and Boltzmann transport, 2 runs (22 atoms, 8 bands): 41 s (3,585 irreducible k-points) and 7.7 min (10,051 irreducible k-points) on 32 vCPUs.", "Together these used 20 vCPU-hours."]}}